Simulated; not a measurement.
{"formula": "Y10RuAl3", "space_group": "P6_3/mmc", "property": "Mössbauer parameters", "of": {"nucleus": "99Ru"}, "method": {"name": "r²SCAN", "program": "dft", "known_error": "In our tests its isomer shifts missed 11 measured ones by 0.06 mm/s on average, of a range of 1.9."}, "notes": ["The parameters are for atoms at rest. Velocities are for the γ ray of 89.4 keV. The coupling is eQVzz, for the excited level's tabulated quadrupole moment Q of +231 mb (Stone, IAEA, INDC(NDS)-0833, 2021).", "The isomer shift is against Ru metal, from the density at the nucleus by a straight line that is fitted to the measured shifts of 11 sites. Four of those are complex ions, which we calculated in salts of our own choice. We haven't compared this nucleus's calculated couplings with measured ones."], "structure": {"cell": {"a": 9.61, "c": 9.619}, "sites": [["Y", "2a", 0, 0, 0], ["Y", "6h", 0.5406, 0.0812, 0.25], ["Y", "12k", 0.2081, 0.4162, 0.0604], ["Ru", "2c", "1/3", "2/3", 0.25], ["Al", "6h", 0.8873, 0.7746, 0.25]], "relaxed_in": "r²SCAN", "starting_structure": "a measured one from the Crystallography Open Database"}, "values": {"sites": {"Ru": {"isomer_shift_mm_per_s": 0.34, "quadrupole_coupling_mm_per_s": 0.84, "Vzz_1e21_V_per_m2": 10.9, "asymmetry": 0, "Vzz_axis": "along c"}}}, "ground_state": {"method": "r²SCAN", "program": "dft", "energy_above_hull_meV_per_atom": 0, "magnetic_order": "none"}, "notes_on_the_results": {"notes": ["By Löwdin's projections, Ru's d orbitals hold 7.62 electrons, and dxy + dx²−y² − (dxz + dyz)/2 − dz² is −0.05, with z along the axis of Vzz. These counts move charge from anions to cations, so they compare only between sites with like neighbours, and to about 0.03 electron. A positive imbalance makes Vzz more positive, but uneven p orbitals, which aren't counted, often outweigh it."]}, "run_times": {"this_property": ["r²SCAN single point with electric field gradients, 2 runs (28 atoms): 15 s (5×5×5 k-mesh) and 19 s (6×6×6 k-mesh) on 16 vCPUs (AMD EPYC).", "r²SCAN single point (28 atoms, 5×5×5 k-mesh): 10 s on 16 vCPUs (AMD EPYC).", "Together these used 12 vCPU-minutes."]}}